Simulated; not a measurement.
{"material": "amorphous SiO₂/largely crystalline HfO₂ with an oxide layer of 50% Mg and 50% W", "family": "dipole layers between amorphous silica and largely crystalline hafnia", "design": {"dopant": "Mg", "codopant": "W", "share": 50}, "added_cations_1e14_per_cm2": {"Mg": 3.63, "W": 3.63}, "method": "Learned potentials made this structure. NEP89 quenched the two films, and PET-MAD relaxed them, and then, with every mass set to 25 u, melted the middle of the stack at 5000 K, held it at 3200 K for 4.5 ps, cooled it to 1400 K in 9 ps and then to 100 K, and relaxed it. r²SCAN at 500 eV (PAW, Γ point, dipole correction) then relaxed it for up to 12 steps, towards 0.12 eV/Å. Atoms tagged 0 stayed where the potentials put them, and those tagged 2 moved as one body. The undoped stacks' and crystalline oxides' values were calculated beforehand in the DFT code, with the same PAW files. A threshold shift is the vacuum step of a blank, which is the same stack with a layer of HfO₂, less this stack's.", "check_against_measurements": "This method missed its check: for six elements, differences between mean shifts were 0.32 V off, where 0.25 was allowed and predicting no change gives 0.44. That supports a large change's direction, and not its size. The other quantities are unchecked. No measured shift was compared for W.", "limits": "There is no silicon channel, gate metal or fixed charge, and the layer was put at the interface by hand. The potentials have no explicit long-range electrostatics. PET-MAD's energies favour large dipoles more than r²SCAN's do, so it probably exaggerates differences between layers. The slab's free faces can set its gap. The melt's height is fixed by an assumed volume for each oxide, which the added thickness mostly repeats.", "note": "This is one small glass. Its step scatters from glass to glass by 0.6 to 1.2 V, depending on the layer, so only the mean of many is a prediction. A state's shares are as the DFT code divides it among the atoms, and another division would give other shares.", "zero_of_the_shifts": "The blank only adds HfO₂ to HfO₂, which should shift nothing, yet its vacuum step lies 0.26 ± 0.05 V from that of the stack with no layer, for an unknown cause. So the zero of these shifts is unsure by about that much, and those from the blank were mostly more negative than the measured ones. This layer's mean shift is negative from the blank and positive from the stack with no layer, so the calculation doesn't show which way it moves a threshold.", "threshold_shift_of_all_cells_V": {"mean": -0.218, "standard_error": 0.084, "cells": 128, "mean_from_the_stack_with_no_layer": 0.047}, "r2SCAN": {"vacuum_step_hafnia_less_silica_eV": -2.416, "slab_gap_eV": 2.726, "highest_filled_state_shares": {"Si": 0.03, "O": 0.95, "Hf": 0.0, "Mg": 0.01, "W": 0.0}, "lowest_empty_state_shares": {"Si": 0.0, "O": 0.37, "Hf": 0.09, "Mg": 0.0, "W": 0.54}, "threshold_shift_V": 0.333, "largest_force_left_eV_per_angstrom": 0.11, "dopants": {"Mg": {"effective_coordination_number": 3.8, "oxygen_bond_angstrom": 1.991, "share_of_its_oxygens_on_Si": 0.53, "share_of_its_oxygens_on_Hf": 0.4}, "W": {"effective_coordination_number": 4.29, "oxygen_bond_angstrom": 1.817, "share_of_its_oxygens_on_Si": 0.21, "share_of_its_oxygens_on_Hf": 0.58}}, "Si_O_Si_bridges": 41, "oxygens_on_one_Si": 14, "O_O_bonds": 0}, "structure_from_the_learned_potentials": {"cell_angstrom": [10.5, 10.5, 29.0], "elements": "Si Si Si O O Si O Si O O O O O Si O Si O Si O O O Si O O Si O O O O O Si Si Si O Si Si O Si O O O O Si O Si O O O O O Si Si O O O Si Si O O O Si O O Si O O O O O O O O Hf O O O Hf O O O O O O O O O O O Hf Hf O O O O Hf O Hf Hf Hf Hf Hf O O O O Hf O Hf O Hf Hf O O O O Hf O O Hf O Hf Hf Hf O O Hf Hf O Hf Hf O O O O Hf O O O O O O O O O O O O Mg O O O Mg O Mg W O O Mg W W O O O W O O O O", "tags": "100000100111101010100010000011111100110000011010001111111110111101101000122212212212222111111221112121211212122211211122211221112212212111221221111111111111111111111111", "positions_angstrom": [[2.526, 5.854, 13.832], [4.351, 6.326, 8.612], [2.448, 8.462, 7.763], [2.838, 4.144, 5.923], [7.627, 9.33, 5.065], [5.653, 1.527, 7.512], [5.043, 0.897, 8.841], [7.677, 0.293, 5.759], [6.146, 0.677, 6.193], [7.732, 5.028, 19.632], [9.228, 4.405, 15.835], [3.971, 6.417, 10.158], [1.3, 1.52, 12.013], [7.079, 5.138, 5.865], [8.227, 7.418, 12.454], [1.261, 4.443, 6.173], [1.319, 3.386, 10.138], [0.442, 7.311, 6.114], [4.339, 9.764, 10.574], [1.574, 8.473, 6.379], [0.241, 3.421, 5.371], [9.214, 2.897, 5.688], [5.128, 7.874, 12.114], [8.537, 1.519, 5.029], [8.112, 7.9, 5.695], [5.745, 7.101, 8.453], [7.882, 7.853, 7.316], [10.353, 6.924, 7.564], [9.382, 4.093, 9.589], [6.498, 6.935, 14.7], [0.181, 7.368, 9.154], [7.904, 7.501, 14.084], [4.636, 6.381, 11.625], [0.601, 5.971, 9.864], [7.291, 6.694, 8.305], [4.309, 4.074, 6.601], [5.894, 0.047, 12.446], [8.21, 7.806, 10.86], [3.362, 9.729, 8.111], [4.557, 2.524, 6.914], [8.149, 4.062, 5.304], [8.451, 0.153, 7.177], [8.473, 1.536, 8.046], [9.177, 6.801, 14.899], [3.724, 0.14, 9.361], [7.405, 5.312, 7.457], [1.424, 8.384, 9.024], [3.285, 7.091, 7.677], [7.002, 2.208, 8.115], [9.685, 7.836, 5.261], [5.612, 9.268, 11.424], [6.804, 4.204, 12.324], [7.821, 6.575, 9.826], [3.44, 5.847, 12.528], [7.218, 3.244, 11.018], [8.724, 2.926, 10.489], [2.174, 2.178, 10.782], [8.885, 1.528, 9.624], [7.881, 9.087, 14.465], [4.376, 4.826, 8.036], [9.654, 5.915, 16.202], [9.716, 10.138, 12.237], [9.598, 2.776, 11.863], [0.455, 4.446, 9.32], [0.984, 4.418, 7.792], [2.393, 0.966, 9.686], [9.631, 8.168, 10.133], [9.368, 2.627, 7.286], [8.244, 1.416, 13.722], [7.318, 6.586, 5.131], [1.026, 5.926, 5.535], [5.529, 4.662, 5.676], [1.006, 9.551, 19.828], [3.874, 6.343, 22.149], [6.361, 1.097, 23.908], [3.874, 9.842, 22.15], [6.848, 3.132, 19.866], [6.404, 6.343, 21.951], [1.157, 6.339, 21.972], [5.298, 4.524, 20.301], [6.36, 4.594, 23.905], [3.562, 1.089, 23.969], [6.063, 1.09, 19.851], [8.801, 8.091, 23.971], [1.116, 4.59, 23.928], [6.361, 8.1, 23.901], [9.131, 2.836, 22.157], [8.729, 10.102, 19.169], [6.93, 9.567, 19.877], [6.155, 6.302, 19.789], [5.223, 8.199, 20.207], [10.267, 4.642, 20.38], [4.042, 2.223, 16.793], [6.403, 9.85, 21.947], [2.413, 6.34, 23.552], [6.118, 9.655, 18.05], [9.34, 6.324, 19.638], [5.527, 1.141, 17.641], [10.248, 1.088, 22.451], [6.774, 0.161, 14.279], [7.654, 9.841, 23.536], [3.763, 0.051, 17.989], [1.158, 9.841, 21.971], [0.332, 2.323, 17.935], [2.941, 9.715, 13.198], [2.413, 2.839, 23.551], [0.614, 10.41, 18.015], [10.246, 4.588, 22.454], [7.752, 7.64, 19.933], [7.654, 6.341, 23.538], [2.413, 9.84, 23.552], [9.13, 9.839, 22.155], [10.369, 8.02, 20.289], [5.028, 9.636, 14.904], [6.406, 2.839, 21.949], [0.905, 2.956, 19.839], [2.559, 8.551, 19.301], [3.822, 1.813, 13.926], [7.654, 2.837, 23.537], [3.561, 8.09, 23.968], [4.992, 4.593, 22.432], [4.255, 8.605, 18.272], [5.229, 6.216, 16.067], [1.158, 2.834, 21.969], [3.876, 2.842, 22.153], [4.68, 3.118, 15.04], [2.235, 1.366, 17.364], [8.707, 2.35, 19.395], [4.991, 8.094, 22.43], [4.994, 1.092, 22.431], [2.521, 7.418, 14.364], [1.117, 8.092, 23.929], [8.8, 4.587, 23.969], [1.926, 3.226, 16.214], [10.247, 8.091, 22.454], [6.476, 2.894, 17.979], [0.192, 1.042, 20.329], [2.55, 2.125, 19.184], [1.118, 1.092, 23.928], [8.804, 1.087, 23.97], [0.844, 6.046, 16.261], [9.131, 6.34, 22.159], [3.56, 4.592, 23.966], [2.366, 10.317, 15.718], [3.623, 2.64, 11.175], [3.681, 5.38, 17.456], [8.056, 4.736, 13.103], [9.796, 4.724, 13.719], [6.214, 1.588, 15.664], [6.057, 4.441, 15.875], [8.498, 1.27, 16.876], [2.164, 0.993, 13.663], [5.838, 3.256, 13.261], [7.622, 3.215, 16.241], [9.901, 1.203, 12.892], [5.887, 5.391, 11.701], [9.286, 6.444, 17.68], [4.891, 1.852, 12.244], [9.463, 1.074, 18.321], [3.306, 9.092, 14.798], [3.538, 5.078, 14.98], [5.715, 6.86, 17.926], [0.369, 1.217, 14.396], [2.076, 4.849, 16.937], [1.134, 5.152, 13.672], [1.415, 4.614, 18.541], [3.882, 7.914, 16.428], [7.042, 8.956, 10.691]]}, "structure_after_r2SCAN": {"cell_angstrom": [10.5, 10.5, 29.0], "elements": "Si Si Si O O Si O Si O O O O O Si O Si O Si O O O Si O O Si O O O O O Si Si Si O Si Si O Si O O O O Si O Si O O O O O Si Si O O O Si Si O O O Si O O Si O O O O O O O O Hf O O O Hf O O O O O O O O O O O Hf Hf O O O O Hf O Hf Hf Hf Hf Hf O O O O Hf O Hf O Hf Hf O O O O Hf O O Hf O Hf Hf Hf O O Hf Hf O Hf Hf O O O O Hf O O O O O O O O O O O O Mg O O O Mg O Mg W O O Mg W W O O O W O O O O", "tags": "100000100111101010100010000011111100110000011010001111111110111101101000122212212212222111111221112121211212122211211122211221112212212111221221111111111111111111111111", "positions_angstrom": [[2.734, 5.57, 13.822], [4.351, 6.326, 8.612], [2.448, 8.462, 7.763], [2.838, 4.144, 5.923], [7.627, 9.33, 5.065], [5.653, 1.527, 7.512], [5.091, 0.86, 8.845], [7.677, 0.293, 5.759], [6.146, 0.677, 6.193], [8.237, 4.609, 19.597], [9.54, 4.058, 15.65], [4.035, 6.351, 10.176], [1.536, 1.532, 12.106], [7.079, 5.138, 5.865], [8.41, 7.256, 12.415], [1.261, 4.443, 6.173], [1.532, 3.383, 10.152], [0.442, 7.311, 6.114], [4.452, 9.639, 10.538], [1.574, 8.473, 6.379], [0.241, 3.421, 5.371], [9.214, 2.897, 5.688], [5.24, 7.749, 12.11], [8.537, 1.519, 5.029], [8.112, 7.9, 5.695], [5.745, 7.101, 8.453], [7.882, 7.853, 7.316], [10.353, 6.924, 7.564], [9.544, 4.017, 9.709], [6.793, 6.622, 14.686], [0.243, 7.317, 9.138], [8.182, 7.217, 14.057], [4.773, 6.253, 11.603], [0.724, 5.943, 9.858], [7.291, 6.694, 8.305], [4.309, 4.074, 6.601], [6.073, -0.098, 12.396], [8.302, 7.666, 10.842], [3.362, 9.729, 8.111], [4.557, 2.524, 6.914], [8.149, 4.062, 5.304], [8.451, 0.153, 7.177], [8.473, 1.536, 8.046], [9.469, 6.558, 14.886], [3.805, 0.07, 9.379], [7.405, 5.312, 7.457], [1.452, 8.371, 9.032], [3.285, 7.091, 7.677], [7.002, 2.208, 8.115], [9.685, 7.836, 5.261], [5.72, 9.136, 11.394], [6.96, 4.128, 12.354], [7.861, 6.476, 9.797], [3.634, 5.647, 12.522], [7.365, 3.111, 11.092], [8.871, 2.821, 10.553], [2.377, 2.183, 10.835], [8.938, 1.475, 9.616], [8.128, 8.807, 14.453], [4.376, 4.826, 8.036], [9.99, 5.553, 16.072], [10.054, 9.973, 12.063], [9.78, 2.629, 11.919], [0.589, 4.406, 9.353], [0.984, 4.418, 7.792], [2.517, 0.926, 9.789], [9.687, 8.075, 10.112], [9.368, 2.627, 7.286], [8.507, 1.13, 13.65], [7.318, 6.586, 5.131], [1.026, 5.926, 5.535], [5.529, 4.662, 5.676], [1.484, 9.128, 19.812], [4.42, 5.916, 22.127], [6.908, 0.669, 23.886], [4.42, 9.415, 22.129], [7.372, 2.716, 19.834], [6.95, 5.916, 21.93], [1.703, 5.912, 21.95], [5.824, 4.103, 20.283], [6.907, 4.167, 23.884], [4.108, 0.662, 23.947], [6.572, 0.682, 19.842], [9.347, 7.663, 23.95], [1.662, 4.162, 23.907], [6.908, 7.672, 23.88], [9.677, 2.409, 22.135], [9.205, 9.695, 19.164], [7.412, 9.136, 19.838], [6.651, 5.885, 19.757], [5.73, 7.776, 20.196], [10.777, 4.248, 20.376], [4.513, 1.865, 16.878], [6.949, 9.423, 21.926], [2.959, 5.913, 23.53], [6.588, 9.247, 18.028], [9.834, 5.895, 19.564], [6.014, 0.75, 17.628], [10.795, 0.66, 22.43], [7.022, -0.139, 14.194], [8.2, 9.414, 23.514], [4.244, -0.334, 17.999], [1.704, 9.414, 21.949], [0.826, 1.867, 17.857], [3.088, 9.441, 13.209], [2.959, 2.411, 23.53], [1.071, 9.968, 18.01], [10.792, 4.16, 22.432], [8.252, 7.216, 19.873], [8.2, 5.913, 23.517], [2.959, 9.413, 23.53], [9.677, 9.411, 22.133], [10.878, 7.573, 20.254], [5.297, 9.281, 14.772], [6.952, 2.412, 21.927], [1.331, 2.533, 19.797], [3.055, 8.154, 19.323], [4.168, 1.496, 13.921], [8.2, 2.41, 23.516], [4.107, 7.663, 23.946], [5.538, 4.165, 22.411], [4.712, 8.217, 18.247], [5.559, 5.89, 16.045], [1.704, 2.407, 21.948], [4.423, 2.414, 22.131], [4.887, 2.836, 15.089], [2.729, 0.981, 17.377], [9.256, 1.966, 19.354], [5.538, 7.667, 22.408], [5.54, 0.665, 22.41], [2.723, 7.118, 14.41], [1.663, 7.664, 23.907], [9.346, 4.16, 23.948], [2.448, 2.81, 16.095], [10.793, 7.663, 22.432], [6.984, 2.5, 17.954], [0.682, 0.612, 20.314], [3.009, 1.763, 19.204], [1.664, 0.664, 23.907], [9.35, 0.659, 23.949], [1.184, 5.648, 16.156], [9.677, 5.912, 22.138], [4.106, 4.164, 23.945], [2.729, 10.0, 15.765], [3.836, 2.598, 11.242], [3.984, 5.043, 17.409], [8.242, 4.678, 13.079], [10.03, 4.301, 13.505], [6.586, 1.221, 15.64], [6.329, 4.084, 15.896], [8.929, 0.825, 16.867], [2.456, 0.766, 13.657], [6.022, 3.175, 13.31], [7.944, 2.867, 16.132], [10.188, 0.966, 12.862], [6.049, 5.29, 11.672], [9.683, 5.986, 17.606], [5.179, 1.764, 12.203], [9.941, 0.636, 18.274], [3.573, 8.77, 14.756], [3.78, 4.791, 14.941], [6.106, 6.447, 17.91], [0.627, 0.788, 14.366], [2.42, 4.46, 16.834], [1.367, 4.82, 13.626], [1.711, 4.173, 18.409], [4.266, 7.593, 16.407], [7.144, 8.818, 10.675]]}, "run_times": ["melt and quench of 2 cells with the learned potential PET-MAD, 64 runs (168 atoms): 2,163 to 6,279 s each on 4 vCPUs (AMD EPYC, Intel Xeon).", "r²SCAN relaxation, 128 runs (168 atoms): 108 to 1,215 s each on 16 vCPUs (AMD EPYC, Intel Xeon).", "HSE06 single point, 4 runs (168 atoms): 489 to 774 s each on 16 vCPUs (AMD EPYC)."]}